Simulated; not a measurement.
{"property": "migration barrier of a dopant or an impurity", "host": "Al2O3", "host_structure": "θ-phase", "guest": "S", "defect": "interstitial S", "charge": -2, "unpaired_electrons": 0, "choice_of_charge": "A rough first look in r²SCAN tried the charges +2, 0 and −2. This one was taken as the lowest of those over part of the gap. It needn't be the stable one at a given Fermi level.", "definition": "The highest point of the lowest path that was found on which the guest can travel without end in at least one direction, counted from the defect's lowest form (a form is a relaxed local minimum), at a fixed charge and spin. As for diffusion in equilibrium, the path needn't pass through that form, though a guest that starts there has to get out of it first. The guest may take a host atom's site while that atom stays beside it (within 3.3 Å for the lowest form, unless the path has a lower one, and about 4.7 Å on the way, or 0.3 Å more in the larger cell). It leaves out the energy to form the defect, and any trapping at others.", "method": "Plane-wave PAW DFT in our DFT code, on the host's r²SCAN lattice, with the supercell fixed and all atoms free. Forms were relaxed from many starts and joined by climbing-image elastic bands, in r²SCAN at 420 eV, in 100 sites with one mean-value k-point. The search then went on from its low forms and hops in 240 sites with the Γ point. In all it took 132 relaxations and 112 bands in r²SCAN. r²SCAN's barrier is from single points on the deciding structures, at 520 eV with one mean-value k-point. HSE06's adds to each of those the change from r²SCAN to HSE06 in the 100-site cell, where both relaxed the forms and the bands. HSE06 had no search of its own. The barrier has no spin polarisation. Single points at 420 eV, with the searches' k-points, then tested the lowest form and the highest saddle against r²SCAN's triplet and, if that lay under 2.5 eV above, against a start with opposite spins. Warnings about magnetism can come from those. A charged cell has a uniform background, and no correction, which would nearly cancel in a barrier. There is no zero-point, thermal, spin–orbit or added dispersion term.", "known_errors": "Against measured barriers of interstitials, r²SCAN missed 13 in covalent semiconductors, mostly silicon, by 0.11 eV on average (at worst 0.75 too low); 5 of H, Li and He in TiO₂, SnO₂ and In₂O₃ by 0.42 eV on average (at worst 1.15 too low); and 10 loosely measured ones, most in nitrides, by 0.43 eV on average (at worst 1.15 too low). HSE06 did about as well. None was of a halogen or in HfO₂, ZrO₂ or Al₂O₃, and a measured barrier can include trapping or be along a harder direction. The search can miss a lower form or path. A second one, with other random starts and twice the effort, moved 3 of 97 barriers by over 0.1 eV. VASP, on the same structures, came within 0.02 eV of 18 r²SCAN barriers of closed-shell defects in hosts with a gap, on average, and 0.11 at worst.", "migration_barrier_eV": {"r2SCAN": 1.8, "HSE06": 1.79}, "r2SCAN_barrier_is_for_travel": "along [0 1 0]", "directions": {"about": "These are r²SCAN's as relaxed, and those by extent count from form A. Directions and planes are in the conventional cell, and stand for their equivalents, which together may span more dimensions than one path does. All but the lowest had a lighter search, and so are upper bounds.", "r2SCAN_barriers_by_extent_of_travel_eV": {"along [0 1 0]": 1.8, "within the (2 0 1) plane": 4.41, "in all three dimensions": 4.47}, "if_it_never_rests_on_a_host_site": {"r2SCAN_barrier_eV": 0.47, "from_a_form_whose_r2SCAN_energy_is_eV": 1.33, "which_is": "S between the sites, with a displaced O atom 2.3 Å from it. Nearest to the guest are 5 Al at 2.22 to 2.39 Å, 1 O at 2.28 Å and 4 O at 2.57 to 2.60 Å."}}, "path": {"about": "Structures and energies here are r²SCAN's as relaxed, before the final single points, and energies count from form A. A letter stands for all of a form's copies by symmetry, and a hop may be taken either way. Up to five of the lowest forms are listed, with those on the path. Other atoms than those named may lie well off their sites.", "forms": {"A": {"r2SCAN_energy_eV": 0.0, "is": "S 0.5 Å from a site of O, with a displaced O atom 3.0 Å from it. Nearest to the guest are 3 Al at 2.15 to 2.30 Å and 1 Al at 2.61 Å."}, "B": {"r2SCAN_energy_eV": 0.75, "is": "S on a site of O, with a displaced O atom 2.9 Å from it. Nearest to the guest are 4 Al at 2.17 to 2.27 Å."}, "C": {"r2SCAN_energy_eV": 1.33, "is": "S between the sites, with a displaced O atom 2.3 Å from it. Nearest to the guest are 5 Al at 2.22 to 2.39 Å, 1 O at 2.28 Å and 4 O at 2.57 to 2.60 Å."}, "D": {"r2SCAN_energy_eV": 1.66, "is": "S on a site of O, with a displaced O atom 2.7 Å from it. Nearest to the guest are 3 Al at 2.12 to 2.13 Å."}, "E": {"r2SCAN_energy_eV": 1.85, "is": "S between the sites. Nearest to the guest are 4 Al at 2.17 to 2.43 Å and 4 O at 2.44 to 2.59 Å."}}, "hops": [{"hop": 1, "between": ["C", "C"], "largest_moves": "S by 1.8 Å", "r2SCAN_energies_along_it_eV": [1.33, 1.39, 1.65, 1.8, 1.57, 1.33], "is_the_highest": true}], "a_sequence_of_hops_that_repeats": [1], "at_the_highest_saddle": "Nearest to the guest are 4 Al at 2.16 to 2.50 Å and 4 O at 2.43 to 2.63 Å.", "r2SCAN_top_of_the_lowest_path_found_that_passes_through_A_as_relaxed_eV": 2.25}, "r2SCAN_as_relaxed_by_sites_in_the_supercell_eV": {"100": 1.66, "240": 1.8, "100, for the larger cell's form and saddle": 1.66}, "structures": {"about": "The cells are the host's r²SCAN ones. The atoms are those within 4.5 Å of the guest, in Å from it, as r²SCAN relaxed them. The saddle needn't lie beside the lowest form.", "space_group": "C2/m (12)", "conventional_cell_ang": [[11.807, 0.0, 0.0], [0.0, 2.909, 0.0], [-1.365, 0.0, 5.451]], "supercell_ang": [[2.729, 8.728, -10.903], [2.729, -8.728, -10.903], [-13.171, 0.0, 5.451]], "lowest_form": ["S 0.00 0.00 0.00", "Al -0.92 0.05 -1.95", "Al -0.79 1.64 1.37", "Al -0.91 -1.48 1.51", "Al 2.09 -1.47 0.50", "O 0.99 -1.46 2.04", "O 1.07 1.59 1.96", "Al 2.30 1.46 0.60", "O 2.07 1.57 -1.15", "O -0.95 0.09 2.70", "O 2.37 -1.22 -1.25", "O -1.74 -1.47 -1.92", "O 1.00 -2.83 -0.30", "O 0.48 0.10 -2.99", "O -0.47 3.02 0.14", "O -1.82 1.54 -1.94", "O -2.60 1.55 0.92", "O -1.23 -2.89 0.36", "O -2.71 -1.25 1.12", "Al -0.63 -2.83 -1.33", "O 3.18 0.00 0.95", "Al 2.40 0.14 -2.36", "Al 0.89 0.04 3.30", "Al -0.85 2.97 -1.58", "Al -3.60 0.12 0.64", "O 0.53 -2.83 -2.85", "O -3.91 0.06 -1.09", "Al 2.19 -2.89 -1.93", "O -0.94 3.01 2.65", "O -1.00 -2.87 2.80", "O 0.43 2.98 -2.83", "Al 2.30 3.00 -2.22", "O 3.23 -2.84 0.93", "Al -3.28 -2.87 0.66", "Al -3.58 -1.44 -2.18", "Al 0.87 -2.86 3.31", "O 3.28 2.93 0.93"], "highest_saddle": ["S 0.00 0.00 0.00", "Al -1.81 0.40 -1.10", "Al 1.55 -1.07 1.13", "Al 1.47 0.47 -1.72", "O -2.28 0.44 0.73", "O 2.02 -1.29 -0.62", "Al 1.40 1.78 1.06", "O 1.32 2.06 -0.67", "O -0.53 0.46 -2.54", "Al -1.75 -1.10 1.77", "O 0.20 -1.12 2.48", "O 2.46 0.41 1.48", "O -1.39 -2.55 0.64", "O 0.12 1.85 2.38", "Al -1.80 1.89 1.79", "Al -1.69 -2.49 -1.09", "O -2.68 -1.09 -1.45", "O -0.36 -2.49 -2.30", "Al 1.56 -2.60 -1.78", "O -2.67 1.90 -1.46", "O -1.37 3.29 0.60", "O 1.58 -1.03 -3.11", "O -1.83 0.37 3.16", "O 3.31 0.50 -1.53", "Al 0.00 0.37 3.74", "O 2.42 -2.57 1.54", "Al -0.26 -1.01 -3.72", "Al -1.71 3.31 -1.13", "O 1.56 1.89 -3.15", "Al 1.47 3.39 -1.80", "O -0.42 3.35 -2.37", "O -3.61 -1.23 1.60", "Al -0.27 1.85 -3.76", "O 1.15 -3.99 -0.59", "Al 3.90 -1.12 -1.09", "O 2.39 3.26 1.43", "Al -4.17 0.40 1.13", "Al 1.49 -3.99 1.14", "O -1.82 -2.55 3.14", "O -3.64 2.04 1.63"]}, "warnings_in_any_run_including_those_set_aside": {"cutoff_below_recommended": "The cutoff of 420 eV is below the recommended 500 eV.", "barrier_in_doubt": "The barrier may be inaccurate.", "neb_end_point": "The last end point is at least 1.483 eV higher than another geometry on the same side of the energy maximum, so the barrier from this end point is underestimated.", "lost_moment": "An atom or the cell lost its initial magnetic moment."}, "run_times": ["a first look at one charge, with several r²SCAN relaxations side by side, in our DFT code (101 atoms): 226 s on 16 vCPUs (AMD EPYC).", "a stretch of the search, which is many r²SCAN relaxations and elastic bands, in our DFT code, 3 runs (101 to 241 atoms): 2,632 to 6,416 s each on 16 vCPUs (AMD EPYC).", "r²SCAN single point, in our DFT code, 2 runs (101 atoms): 14 to 15 s each on 16 vCPUs (AMD EPYC).", "r²SCAN single point, at the higher cutoff and on the finer mesh, in our DFT code, 2 runs (241 atoms): 31 to 33 s each on 16 vCPUs (AMD EPYC).", "relaxations in r²SCAN and then in HSE06, in our DFT code (101 atoms): 52 s on 16 vCPUs (AMD EPYC).", "elastic bands in r²SCAN and then in HSE06, with their ends' relaxations, in our DFT code (101 atoms): 288 s on 16 vCPUs (AMD EPYC).", "HSE06 single point, in our DFT code (101 atoms): 33 s on 16 vCPUs (AMD EPYC).", "r²SCAN single points that test a closed shell against spin-polarised states, in our DFT code, 3 runs (101 to 241 atoms): 43 to 61 s each on 16 vCPUs (AMD EPYC)."]}